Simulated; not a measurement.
{"material": "amorphous Al₀.₅Y₀.₅O₁.₀₉N₀.₂₇ on 4H-SiC", "family": "amorphous insulators on GaN and silicon carbide", "design": {"channel": "4H-SiC", "host": "Al", "guest": "Y", "share": 0.5, "nitrogen": 0.2}, "what": "one cell of amorphous Al₀.₅Y₀.₅O₁.₀₉N₀.₂₇", "formula": "Al23Y23N12O51", "method": "Quenched from the melt with the learned potential PET-MAD, which also gave the vibrations, and relaxed with its cell in r²SCAN (our DFT code). The gap with vibrations is from one snapshot, so its difference from the gap at rest is noisy. A gap is at Γ. It passes over one filled level for every 20 anions, and up to as many empty ones that are spread over fewer than ten atoms. The optical permittivity is from r²SCAN in VASP.", "check_against_measurements": {"summary": "Barriers for holes were compared with 18 photoemission values from three groups, mostly of simple oxides on GaN. A change of insulator within one group's values was 0.63 eV off, against 1.03 eV for predicting no change, but among the metal oxides alone it was hardly better than predicting no change. Barriers for electrons failed the same check (1.6 eV off, no better than no change), and oxynitrides, the interface's own dipole and the other properties are unchecked.", "properties": {"barrier for holes": {"bar": "missed, with an error in a change of 0.63 eV, where 0.5 was allowed and predicting no change gives 1.03", "least_change_taken_as_resolved": "0.65 eV"}}, "failed": {"barrier for electrons": "an error in a change of 1.63 eV, against a bar of 0.50 and 1.60 for predicting no change"}}, "known_limit": "Against 12 measured cases on GaN and SiC, ten of this method's conduction edges were within about 0.8 eV, as often high as low. MgO's was about 3 eV too low, and that of an oxide of Al and Ti 1.5 eV too high. So a change in the barrier for electrons between insulators was no better than predicting none.", "caveats": ["By our own rule, a cell is partly crystallised if its cations' strongest Bragg peak is over half a perfect crystal's. Glassy ones have 0.15 to 0.4 of it, and some lie between.", "The hybrid's gaps of these glasses can miss those of real films by about 2 eV either way. Silica's is 9.9 eV against a measured 8.9 (Afanas'ev and Stesmans, 2000), and MgO's barriers on GaN are 2.3 eV for holes and 0.1 for electrons, against a measured 1.2 and 2.8 (Supardan and colleagues, 2019)."], "quench_ps": 13.8, "partly_crystallised": false, "density_g_cm3": 4.051, "optical_permittivity_zz": 3.612, "gap_ev": {"r2scan": 3.202, "hse06": 4.045, "dielectric_dependent_pbe0": 4.997, "dielectric_dependent_pbe0_with_vibrations": 4.97}, "cations": {"Al": {"anions_around": 4.0, "median_bond_angstrom": 1.81}, "Y": {"anions_around": 6.174, "median_bond_angstrom": 2.321}}, "largest_force_left_ev_angstrom": 0.043, "structure_from_learned_potential": {"lattice_angstrom": [[11.483, 0.0, 0.0], [0.0, 11.483, 0.0], [0.0, 0.0, 11.483]], "sites_fractional": [["Al", 0.1534, 0.1306, 0.5975], ["N", 0.7423, 0.6926, 0.6239], ["N", 0.0187, 0.3439, 0.2718], ["Al", 0.6878, 0.1421, 0.1674], ["O", 0.9159, 0.3231, 0.4961], ["N", 0.7322, 0.1879, 0.3113], ["O", 0.5072, 0.7256, 0.2146], ["O", 0.5324, 0.8346, 0.4319], ["Y", 0.8848, 0.2807, 0.6958], ["O", 0.4098, 0.8555, 0.6971], ["Y", 0.6751, 0.5043, 0.609], ["O", 0.2931, 0.3103, 0.2561], ["O", 0.3014, 0.7437, 0.9113], ["N", 0.1843, 0.9943, 0.8822], ["O", 0.9711, 0.1109, 0.3725], ["Al", 0.0505, 0.8807, 0.6291], ["Y", 0.7981, 0.9445, 0.8518], ["O", 0.7606, 0.0278, 0.4986], ["Al", 0.543, 0.4279, 0.391], ["Al", 0.0303, 0.2405, 0.1494], ["O", 0.1119, 0.9892, 0.5377], ["Al", 0.1333, 0.7533, 0.1944], ["Al", 0.0471, 0.049, 0.821], ["Y", 0.857, 0.6268, 0.7876], ["Y", 0.3891, 0.5362, 0.893], ["O", 0.5036, 0.6698, 0.9804], ["O", 0.8092, 0.9571, 0.2597], ["O", 0.9064, 0.6121, 0.9923], ["Y", 0.3702, 0.9357, 0.4971], ["Y", 0.6441, 0.1901, 0.5003], ["O", 0.5322, 0.1671, 0.8671], ["O", 0.2728, 0.7066, 0.2396], ["O", 0.1056, 0.6258, 0.1107], ["Al", 0.5537, 0.0783, 0.994], ["Al", 0.1691, 0.5191, 0.7376], ["O", 0.7952, 0.7761, 0.3821], ["Y", 0.4406, 0.058, 0.7389], ["O", 0.8659, 0.4701, 0.6648], ["N", 0.0474, 0.8051, 0.3174], ["O", 0.305, 0.2338, 0.9993], ["Y", 0.6228, 0.3376, 0.8443], ["Al", 0.2138, 0.3516, 0.9665], ["O", 0.2323, 0.4121, 0.8301], ["O", 0.9331, 0.8308, 0.1096], ["Al", 0.8978, 0.828, 0.2694], ["Al", 0.8468, 0.1458, 0.9914], ["Y", 0.2669, 0.059, 0.0415], ["Y", 0.8186, 0.3712, 0.2992], ["O", 0.7688, 0.773, 0.9069], ["Al", 0.9569, 0.4687, 0.5419], ["N", 0.2904, 0.7578, 0.4963], ["O", 0.1712, 0.8849, 0.1152], ["Y", 0.1755, 0.4584, 0.2157], ["Al", 0.1994, 0.4065, 0.5094], ["Al", 0.0227, 0.2539, 0.4032], ["O", 0.6984, 0.2889, 0.6591], ["Al", 0.8253, 0.0678, 0.3638], ["O", 0.5267, 0.0504, 0.5665], ["O", 0.3027, 0.0331, 0.3507], ["O", 0.2913, 0.4607, 0.0514], ["O", 0.1086, 0.1083, 0.1581], ["O", 0.8777, 0.2364, 0.1099], ["N", 0.3163, 0.5933, 0.7067], ["O", 0.5197, 0.4617, 0.7321], ["O", 0.5021, 0.4816, 0.2547], ["N", 0.4521, 0.9501, 0.9901], ["O", 0.5373, 0.165, 0.1289], ["N", 0.9517, 0.0372, 0.9494], ["O", 0.6303, 0.9392, 0.7621], ["O", 0.7548, 0.4853, 0.862], ["O", 0.8252, 0.2559, 0.8804], ["Y", 0.3735, 0.7806, 0.0885], ["O", 0.169, 0.8082, 0.7061], ["Y", 0.8725, 0.4166, 0.0012], ["Y", 0.6449, 0.8371, 0.2754], ["Y", 0.3339, 0.2149, 0.4129], ["O", 0.9802, 0.7624, 0.5656], ["O", 0.0598, 0.5765, 0.8332], ["Y", 0.515, 0.8143, 0.8576], ["Y", 0.428, 0.3277, 0.1273], ["O", 0.7348, 0.7172, 0.155], ["O", 0.3036, 0.0986, 0.6151], ["O", 0.959, 0.9455, 0.7343], ["O", 0.6905, 0.429, 0.4326], ["O", 0.4964, 0.5338, 0.5006], ["O", 0.0597, 0.7938, 0.9274], ["O", 0.2204, 0.514, 0.3919], ["Al", 0.8309, 0.7356, 0.0424], ["Al", 0.3038, 0.743, 0.6541], ["O", 0.0532, 0.1642, 0.7157], ["N", 0.1534, 0.2489, 0.4869], ["Y", 0.655, 0.8855, 0.5741], ["N", 0.1011, 0.4936, 0.5965], ["Al", 0.0379, 0.9195, 0.0239], ["O", 0.5279, 0.4263, 0.9902], ["Al", 0.4084, 0.4889, 0.6258], ["Al", 0.1927, 0.8379, 0.8558], ["Y", 0.119, 0.9956, 0.3254], ["Al", 0.8509, 0.7006, 0.5041], ["N", 0.7126, 0.0646, 0.024], ["O", 0.9172, 0.5738, 0.4411], ["O", 0.338, 0.3721, 0.5612], ["O", 0.0751, 0.3417, 0.0338], ["Al", 0.0556, 0.6455, 0.9694], ["Y", 0.405, 0.6631, 0.3707], ["O", 0.5077, 0.2823, 0.4081], ["Y", 0.6047, 0.5713, 0.1152], ["Y", 0.1191, 0.6716, 0.457], ["O", 0.7567, 0.4522, 0.1413]]}, "structure_after_r2scan": {"lattice_angstrom": [[11.554, 0.087, -0.035], [0.087, 11.37, 0.077], [-0.035, 0.077, 11.389]], "sites_fractional": [["Al", 0.156, 0.1324, 0.5981], ["N", 0.7422, 0.6949, 0.6271], ["N", 0.0176, 0.3501, 0.2728], ["Al", 0.6864, 0.1345, 0.1693], ["O", 0.9167, 0.3226, 0.4979], ["N", 0.7269, 0.1916, 0.3111], ["O", 0.5039, 0.7221, 0.2057], ["O", 0.5339, 0.8341, 0.4254], ["Y", 0.8859, 0.2753, 0.6948], ["O", 0.4211, 0.8421, 0.7067], ["Y", 0.6763, 0.5035, 0.6136], ["O", 0.2942, 0.3114, 0.2606], ["O", 0.2417, 0.712, 0.9351], ["N", 0.2009, 0.9949, 0.8712], ["O", 0.9684, 0.1136, 0.37], ["Al", 0.0518, 0.8841, 0.629], ["Y", 0.8106, 0.9488, 0.85], ["O", 0.7656, 0.033, 0.5036], ["Al", 0.5443, 0.4287, 0.3917], ["Al", 0.0312, 0.245, 0.1514], ["O", 0.1114, 0.9929, 0.5373], ["Al", 0.1322, 0.757, 0.1969], ["Al", 0.0581, 0.0537, 0.8229], ["Y", 0.8637, 0.6271, 0.7879], ["Y", 0.3863, 0.525, 0.8895], ["O", 0.4906, 0.6659, 0.9674], ["O", 0.7989, 0.9633, 0.2596], ["O", 0.9168, 0.6155, 0.9881], ["Y", 0.3766, 0.9346, 0.4949], ["Y", 0.6415, 0.1894, 0.5057], ["O", 0.5263, 0.1633, 0.8646], ["O", 0.2742, 0.7178, 0.2349], ["O", 0.099, 0.6295, 0.1177], ["Al", 0.556, 0.0723, 0.991], ["Al", 0.1689, 0.5184, 0.7356], ["O", 0.7935, 0.7798, 0.3827], ["Y", 0.427, 0.0453, 0.7519], ["O", 0.8694, 0.4673, 0.6695], ["N", 0.0455, 0.811, 0.3198], ["O", 0.3043, 0.2295, 0.0029], ["Y", 0.6261, 0.3307, 0.8476], ["Al", 0.2133, 0.3491, 0.9682], ["O", 0.2297, 0.4067, 0.829], ["O", 0.92, 0.8348, 0.1131], ["Al", 0.8952, 0.8357, 0.2736], ["Al", 0.8501, 0.1511, 0.9932], ["Y", 0.264, 0.0557, 0.0446], ["Y", 0.8163, 0.3717, 0.2991], ["O", 0.7618, 0.7763, 0.9081], ["Al", 0.9571, 0.4683, 0.5437], ["N", 0.2916, 0.7592, 0.4968], ["O", 0.1588, 0.889, 0.111], ["Y", 0.1734, 0.46, 0.2136], ["Al", 0.2003, 0.4074, 0.5049], ["Al", 0.0221, 0.2557, 0.4034], ["O", 0.7002, 0.2891, 0.6617], ["Al", 0.8231, 0.073, 0.365], ["O", 0.5257, 0.0466, 0.5681], ["O", 0.3061, 0.0316, 0.3477], ["O", 0.2918, 0.4567, 0.0519], ["O", 0.114, 0.1148, 0.1628], ["O", 0.8814, 0.2404, 0.1112], ["N", 0.3154, 0.5895, 0.7064], ["O", 0.5196, 0.456, 0.7321], ["O", 0.5028, 0.4798, 0.2526], ["N", 0.4614, 0.9384, 0.9791], ["O", 0.5345, 0.1497, 0.1309], ["N", 0.9614, 0.0466, 0.9513], ["O", 0.6468, 0.9442, 0.7579], ["O", 0.7491, 0.494, 0.8646], ["O", 0.8268, 0.2613, 0.8804], ["Y", 0.371, 0.7742, 0.0745], ["O", 0.1712, 0.8073, 0.7051], ["Y", 0.8751, 0.4231, 0.0013], ["Y", 0.6407, 0.8317, 0.2675], ["Y", 0.3379, 0.2123, 0.4182], ["O", 0.9775, 0.7662, 0.5701], ["O", 0.061, 0.5803, 0.8284], ["Y", 0.5574, 0.8061, 0.8549], ["Y", 0.4283, 0.3215, 0.1325], ["O", 0.7285, 0.71, 0.1481], ["O", 0.3047, 0.0951, 0.6135], ["O", 0.9664, 0.9551, 0.7344], ["O", 0.6903, 0.4309, 0.4347], ["O", 0.4958, 0.5341, 0.5005], ["O", 0.0388, 0.8061, 0.9212], ["O", 0.2222, 0.5198, 0.3886], ["Al", 0.8312, 0.7303, 0.0423], ["Al", 0.3082, 0.7415, 0.6561], ["O", 0.0597, 0.1704, 0.717], ["N", 0.1551, 0.2488, 0.4835], ["Y", 0.658, 0.8887, 0.5696], ["N", 0.1019, 0.4942, 0.5928], ["Al", 0.0237, 0.9187, 0.0312], ["O", 0.5272, 0.4179, 0.9915], ["Al", 0.4089, 0.4868, 0.6243], ["Al", 0.1797, 0.8364, 0.8567], ["Y", 0.1212, 0.9997, 0.3301], ["Al", 0.8503, 0.7032, 0.5068], ["N", 0.7163, 0.0706, 0.0196], ["O", 0.9149, 0.5764, 0.444], ["O", 0.3375, 0.3715, 0.5599], ["O", 0.0759, 0.345, 0.034], ["Al", 0.0766, 0.654, 0.9647], ["Y", 0.4023, 0.6632, 0.3659], ["O", 0.5079, 0.2828, 0.4087], ["Y", 0.601, 0.5661, 0.1086], ["Y", 0.1193, 0.6729, 0.4623], ["O", 0.756, 0.4538, 0.1388]]}, "run_times": ["r²SCAN and HSE06 on the channel's crystal in our DFT code (8 atoms): 8 s on 16 vCPUs (Intel Xeon).", "melt, quench and vibrations of the glass with PET-MAD, 6 runs (109 atoms): 2,263 to 2,664 s each on 4 vCPUs (AMD EPYC).", "r²SCAN relaxation of the glass in our DFT code, 6 runs (109 atoms): 154 to 628 s each on 16 vCPUs (AMD EPYC, Intel Xeon).", "levels of the glass in our DFT code, once with HSE06 and twice with dielectric-dependent PBE0, 6 runs (109 atoms): 159 to 283 s each on 16 vCPUs (AMD EPYC).", "melt and quench of the insulator on the channel with PET-MAD, 10 runs (283 atoms): 1,010 to 1,632 s each on 16 vCPUs (AMD EPYC, Intel Xeon).", "r²SCAN relaxation of the stack in our DFT code, 10 runs (379 atoms): 180 to 387 s each on 16 vCPUs (AMD EPYC, Intel Xeon)."]}